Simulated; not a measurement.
{"material": "amorphous SiO₂/largely crystalline HfO₂ with an oxide layer of 75% Ga and 25% Pr", "family": "dipole layers between amorphous silica and largely crystalline hafnia", "design": {"dopant": "Ga", "codopant": "Pr", "share": 25}, "added_cations_1e14_per_cm2": {"Ga": 5.44, "Pr": 1.81}, "method": "Learned potentials made this structure. NEP89 quenched the two films, and PET-MAD relaxed them, and then, with every mass set to 25 u, melted the middle of the stack at 5000 K, held it at 3200 K for 4.5 ps, cooled it to 1400 K in 9 ps and then to 100 K, and relaxed it. r²SCAN in our DFT code at 500 eV (PAW, Γ point, dipole correction) then relaxed it for up to 12 steps, towards 0.12 eV/Å. Atoms tagged 0 stayed where the potentials put them, and those tagged 2 moved as one body. The undoped stacks' and crystalline oxides' values were calculated beforehand in our DFT code, with the same PAW files. A threshold shift is the vacuum step of a blank, which is the same stack with a layer of HfO₂, less this stack's. The learned potential is poor for open 4f shells, so it melted La in place of Pr, and only the DFT relaxation tells the two apart. There Pr is trivalent, with its 4f electrons held in the core, so their levels are left out of the gap.", "check_against_measurements": "This method missed its check: for six elements, differences between mean shifts were 0.32 V off, where 0.25 was allowed and predicting no change gives 0.44. That supports a large change's direction, and not its size. The other quantities are unchecked. No measured shift was compared for Ga. No measured shift was compared for Pr.", "limits": "There is no silicon channel, gate metal or fixed charge, and the layer was put at the interface by hand. The potentials have no explicit long-range electrostatics. PET-MAD's energies favour large dipoles more than r²SCAN's do, so it probably exaggerates differences between layers. The slab's free faces can set its gap. The melt's height is fixed by an assumed volume for each oxide, which the added thickness mostly repeats.", "note": "This is one small glass. Its step scatters from glass to glass by 0.6 to 1.2 V, depending on the layer, so only the mean of many is a prediction. A state's shares are as our DFT code divides it among the atoms, and another division would give other shares.", "caution": "Some of these results are doubtful; see the notes after them.", "zero_of_the_shifts": "The blank only adds HfO₂ to HfO₂, which should shift nothing, yet its vacuum step lies 0.26 ± 0.05 V from that of the stack with no layer, for an unknown cause. So the zero of these shifts is unsure by about that much, and those from the blank were mostly more negative than the measured ones. This layer's mean shift is negative from the blank and positive from the stack with no layer, so the calculation doesn't show which way it moves a threshold.", "threshold_shift_of_all_cells_V": {"mean": -0.034, "standard_error": 0.068, "cells": 127, "mean_from_the_stack_with_no_layer": 0.227}, "r2SCAN": {"vacuum_step_hafnia_less_silica_eV": -1.461, "slab_gap_eV": 4.396, "highest_filled_state_shares": {"O": 0.95, "Si": 0.0, "Hf": 0.05, "Ga": 0.0, "Pr": 0.0}, "lowest_empty_state_shares": {"O": 0.4, "Si": 0.0, "Hf": 0.58, "Ga": 0.02, "Pr": 0.0}, "threshold_shift_V": 0.109, "largest_force_left_eV_per_angstrom": 0.078, "dopants": {"Ga": {"effective_coordination_number": 4.17, "oxygen_bond_angstrom": 1.86, "share_of_its_oxygens_on_Si": 0.16, "share_of_its_oxygens_on_Hf": 0.74}, "Pr": {"effective_coordination_number": 4.56, "oxygen_bond_angstrom": 2.355, "share_of_its_oxygens_on_Si": 0.56, "share_of_its_oxygens_on_Hf": 0.56}}, "Si_O_Si_bridges": 43, "oxygens_on_one_Si": 10, "O_O_bonds": 0}, "structure_from_the_learned_potentials": {"cell_angstrom": [10.5, 10.5, 29.0], "elements": "O O O O Si O O Si O Si O Si O O O O O Si Si O O Si Si Si O Si O O O Si O O O Si Si O O O Si O Si O O Si O Si O O Si O O O O O Si O O O O O O Si O Si Si O O O Si O O Si O O Hf O O O O O Hf O Hf Hf O O O Hf Hf O Hf Hf O O Hf Hf O O O O O O O O O Hf O O Hf Hf O O O O O O O Hf O O O Hf Hf Hf O Hf Hf O O O Hf O O O Hf O O O Hf O Hf O Hf O Ga O O Ga O O O O O O Pr O O Pr Ga O Ga Ga O Ga", "tags": "11101010110011101010101001111111010100000111000000000001100111001111000111221212221211212222211111112212122121221211212111211122221221122111212211111111111111111111", "positions_angstrom": [[3.52, 5.291, 11.847], [7.581, 8.12, 9.991], [9.886, 2.102, 12.204], [5.884, 2.443, 5.684], [0.913, 1.903, 11.692], [0.564, 1.267, 5.598], [4.089, 9.842, 13.144], [8.22, 1.629, 8.484], [8.833, 5.955, 9.335], [7.471, 7.787, 14.384], [4.979, 0.571, 7.449], [3.121, 4.092, 7.866], [6.415, 9.928, 11.807], [0.482, 8.745, 10.153], [0.728, 8.651, 12.947], [8.508, 2.124, 5.444], [8.986, 9.24, 11.837], [9.2, 8.319, 6.061], [1.414, 7.821, 9.177], [8.0, 7.351, 5.455], [5.704, 1.159, 9.827], [5.835, 0.018, 8.702], [7.491, 8.719, 11.531], [1.862, 1.843, 8.961], [3.276, 1.653, 5.815], [4.388, 7.727, 9.256], [8.42, 2.148, 9.996], [3.279, 4.967, 9.195], [10.001, 6.781, 11.578], [4.257, 5.096, 10.46], [9.908, 4.242, 10.802], [0.889, 6.278, 9.435], [7.012, 6.582, 7.732], [10.093, 5.757, 10.315], [3.934, 6.487, 6.353], [2.906, 8.034, 9.825], [9.583, 1.3, 7.68], [5.411, 6.386, 5.659], [4.66, 1.943, 6.633], [0.157, 7.94, 5.411], [6.974, 6.236, 6.13], [1.543, 0.59, 12.34], [3.237, 1.901, 9.848], [8.886, 3.027, 11.305], [1.915, 0.639, 7.869], [9.534, 1.0, 6.077], [1.792, 3.168, 7.998], [2.84, 7.321, 5.494], [8.152, 7.243, 8.692], [7.395, 0.229, 8.295], [2.162, 9.77, 5.608], [4.149, 7.168, 7.795], [7.429, 4.682, 5.812], [3.195, 5.057, 6.578], [1.643, 8.293, 5.991], [4.784, 1.652, 12.077], [5.045, 6.566, 10.236], [9.048, 9.944, 5.81], [7.467, 2.858, 7.725], [7.679, 3.469, 12.265], [9.054, 7.684, 14.561], [5.379, 0.263, 12.775], [4.41, 3.12, 7.722], [1.981, 0.748, 6.224], [4.676, 2.157, 10.521], [0.728, 1.704, 10.065], [5.284, 9.076, 9.165], [1.87, 3.159, 12.025], [7.337, 3.072, 6.117], [9.196, 7.953, 7.664], [1.437, 8.235, 7.588], [10.371, 8.38, 11.63], [6.809, 9.139, 14.97], [0.65, 8.721, 19.85], [2.263, 0.488, 23.161], [0.51, 6.887, 23.585], [6.567, 6.593, 15.08], [2.266, 9.735, 21.576], [4.343, 0.463, 19.573], [5.764, 9.742, 21.573], [9.262, 0.489, 23.158], [5.763, 7.215, 21.774], [9.302, 9.546, 19.381], [5.763, 0.492, 23.157], [4.691, 2.349, 17.287], [6.596, 0.548, 18.325], [5.763, 1.965, 21.767], [6.143, 0.139, 16.137], [7.514, 8.329, 22.057], [7.514, 4.446, 23.53], [5.763, 5.741, 23.162], [0.515, 3.074, 22.058], [4.014, 4.446, 23.533], [4.009, 7.694, 15.483], [2.788, 1.691, 16.579], [10.489, 9.112, 14.747], [4.077, 8.366, 19.9], [2.535, 8.462, 17.913], [4.111, 0.022, 16.288], [9.407, 0.799, 18.61], [0.513, 4.444, 23.53], [9.264, 7.21, 21.764], [0.506, 5.658, 16.771], [7.516, 6.889, 23.584], [7.544, 8.697, 19.928], [7.514, 3.079, 22.056], [2.263, 7.207, 21.77], [4.901, 6.136, 17.83], [4.012, 8.327, 22.06], [9.282, 1.468, 16.766], [7.514, 9.696, 23.532], [0.512, 9.694, 23.527], [7.356, 3.166, 19.732], [2.263, 1.957, 21.769], [0.644, 1.977, 16.147], [7.387, 1.815, 16.085], [4.011, 6.887, 23.588], [5.527, 2.189, 19.016], [9.264, 1.96, 21.769], [1.084, 7.876, 15.911], [2.138, 6.063, 19.092], [2.537, 9.914, 19.446], [4.013, 3.078, 22.058], [2.268, 4.098, 19.389], [1.053, 4.31, 14.735], [0.435, 7.155, 18.106], [2.263, 5.738, 23.162], [5.763, 4.493, 21.575], [4.013, 1.637, 23.585], [4.015, 9.696, 23.534], [2.728, 4.096, 13.518], [7.512, 1.639, 23.582], [9.261, 9.738, 21.574], [2.376, 6.202, 13.806], [5.812, 9.484, 19.316], [9.264, 4.487, 21.572], [0.513, 1.636, 23.588], [3.975, 3.221, 19.912], [9.17, 4.09, 19.342], [9.421, 3.507, 17.435], [9.263, 5.74, 23.156], [1.986, 0.708, 18.176], [0.514, 8.324, 22.056], [2.266, 4.486, 21.577], [2.701, 0.517, 13.687], [0.486, 3.329, 19.902], [5.859, 8.779, 17.437], [3.62, 7.032, 18.656], [5.948, 0.93, 14.141], [1.852, 10.197, 15.144], [2.231, 3.538, 17.481], [9.533, 8.478, 17.767], [5.132, 3.719, 10.507], [9.686, 5.941, 19.074], [4.428, 6.984, 13.297], [9.349, 10.471, 15.488], [7.058, 7.646, 12.735], [6.469, 3.255, 14.151], [0.587, 3.803, 16.496], [4.654, 4.551, 14.059], [5.507, 7.211, 16.495], [2.911, 8.997, 16.113], [3.052, 2.178, 14.537], [1.18, 6.166, 15.122]]}, "structure_after_r2SCAN": {"cell_angstrom": [10.5, 10.5, 29.0], "elements": "O O O O Si O O Si O Si O Si O O O O O Si Si O O Si Si Si O Si O O O Si O O O Si Si O O O Si O Si O O Si O Si O O Si O O O O O Si O O O O O O Si O Si Si O O O Si O O Si O O Hf O O O O O Hf O Hf Hf O O O Hf Hf O Hf Hf O O Hf Hf O O O O O O O O O Hf O O Hf Hf O O O O O O O Hf O O O Hf Hf Hf O Hf Hf O O O Hf O O O Hf O O O Hf O Hf O Hf O Ga O O Ga O O O O O O Pr O O Pr Ga O Ga Ga O Ga", "tags": "11101010110011101010101001111111010100000111000000000001100111001111000111221212221211212222211111112212122121221211212111211122221221122111212211111111111111111111", "positions_angstrom": [[3.679, 5.162, 11.824], [7.624, 8.156, 9.965], [9.922, 2.124, 12.204], [5.884, 2.443, 5.684], [0.943, 1.876, 11.697], [0.564, 1.267, 5.598], [4.208, 9.823, 13.069], [8.22, 1.629, 8.484], [8.826, 5.958, 9.348], [7.721, 7.7, 14.281], [4.979, 0.571, 7.449], [3.121, 4.092, 7.866], [6.522, 9.931, 11.773], [0.518, 8.75, 10.133], [0.86, 8.595, 12.914], [8.508, 2.124, 5.444], [9.089, 9.25, 11.834], [9.2, 8.319, 6.061], [1.436, 7.818, 9.164], [8.0, 7.351, 5.455], [5.724, 1.136, 9.831], [5.835, 0.018, 8.702], [7.6, 8.74, 11.497], [1.862, 1.843, 8.961], [3.276, 1.653, 5.815], [4.401, 7.724, 9.253], [8.445, 2.142, 9.995], [3.282, 4.967, 9.196], [10.053, 6.778, 11.555], [4.337, 5.059, 10.395], [9.971, 4.234, 10.754], [0.899, 6.277, 9.391], [7.012, 6.582, 7.732], [10.117, 5.76, 10.287], [3.934, 6.487, 6.353], [2.924, 8.021, 9.825], [9.583, 1.3, 7.68], [5.411, 6.386, 5.659], [4.66, 1.943, 6.633], [0.157, 7.94, 5.411], [6.974, 6.236, 6.13], [1.529, 0.547, 12.36], [3.254, 1.892, 9.839], [8.94, 3.043, 11.275], [1.915, 0.639, 7.869], [9.534, 1.0, 6.077], [1.792, 3.168, 7.998], [2.84, 7.321, 5.494], [8.152, 7.243, 8.692], [7.395, 0.229, 8.295], [2.162, 9.77, 5.608], [4.149, 7.168, 7.795], [7.429, 4.682, 5.812], [3.195, 5.057, 6.578], [1.643, 8.293, 5.991], [4.852, 1.663, 12.061], [5.084, 6.552, 10.21], [9.048, 9.944, 5.81], [7.467, 2.858, 7.725], [7.745, 3.528, 12.225], [9.294, 7.557, 14.487], [5.478, 0.262, 12.726], [4.41, 3.12, 7.722], [1.981, 0.748, 6.224], [4.702, 2.151, 10.496], [0.745, 1.676, 10.074], [5.294, 9.072, 9.161], [1.953, 3.093, 12.003], [7.337, 3.072, 6.117], [9.196, 7.953, 7.664], [1.437, 8.235, 7.588], [10.458, 8.368, 11.619], [7.082, 9.047, 14.883], [1.066, 8.56, 19.743], [2.692, 0.331, 23.037], [0.939, 6.729, 23.462], [6.851, 6.463, 14.948], [2.695, 9.578, 21.453], [4.758, 0.316, 19.452], [6.193, 9.585, 21.45], [9.691, 0.332, 23.035], [6.192, 7.058, 21.65], [9.719, 9.405, 19.267], [6.192, 0.335, 23.034], [5.074, 2.146, 17.139], [6.999, 0.407, 18.194], [6.192, 1.808, 21.644], [6.43, 0.051, 16.052], [7.943, 8.172, 21.933], [7.943, 4.289, 23.407], [6.192, 5.584, 23.038], [0.944, 2.917, 21.935], [4.443, 4.288, 23.41], [4.342, 7.558, 15.381], [3.086, 1.511, 16.492], [10.727, 8.978, 14.762], [4.506, 8.21, 19.776], [2.926, 8.304, 17.797], [4.402, -0.143, 16.207], [9.76, 0.67, 18.542], [0.942, 4.287, 23.407], [9.693, 7.053, 21.641], [0.948, 5.479, 16.763], [7.945, 6.732, 23.46], [7.964, 8.552, 19.806], [7.943, 2.921, 21.933], [2.692, 7.05, 21.647], [5.304, 5.98, 17.708], [4.441, 8.169, 21.937], [9.56, 1.36, 16.715], [7.942, 9.539, 23.408], [0.941, 9.537, 23.404], [7.768, 3.015, 19.628], [2.692, 1.8, 21.646], [0.946, 1.806, 16.123], [7.684, 1.759, 15.987], [4.44, 6.73, 23.465], [5.917, 2.046, 18.873], [9.693, 1.803, 21.646], [1.374, 7.722, 15.849], [2.564, 5.916, 19.003], [2.953, 9.75, 19.336], [4.442, 2.921, 21.935], [2.677, 3.956, 19.264], [1.216, 4.171, 14.644], [0.845, 7.017, 18.025], [2.692, 5.581, 23.039], [6.192, 4.336, 21.452], [4.441, 1.48, 23.461], [4.443, 9.538, 23.41], [2.92, 3.977, 13.466], [7.941, 1.482, 23.459], [9.69, 9.581, 21.45], [2.627, 6.061, 13.782], [6.23, 9.343, 19.206], [9.693, 4.33, 21.449], [0.942, 1.478, 23.465], [4.383, 3.074, 19.778], [9.571, 3.977, 19.253], [9.749, 3.406, 17.343], [9.692, 5.583, 23.033], [2.332, 0.55, 18.122], [0.943, 8.166, 21.932], [2.694, 4.329, 21.454], [2.796, 0.434, 13.599], [0.898, 3.196, 19.777], [6.199, 8.651, 17.334], [4.027, 6.889, 18.529], [6.126, 0.873, 14.084], [2.098, 10.065, 15.113], [2.616, 3.373, 17.364], [9.955, 8.353, 17.65], [5.215, 3.689, 10.375], [10.085, 5.828, 19.005], [4.765, 6.703, 13.268], [9.579, 10.336, 15.485], [7.22, 7.607, 12.661], [6.725, 3.154, 14.191], [0.923, 3.641, 16.419], [4.868, 4.436, 14.025], [5.841, 7.099, 16.386], [3.222, 8.845, 15.979], [3.232, 2.061, 14.467], [1.41, 6.02, 15.059]]}, "notes_on_the_results": {"known_limit": "Where our DFT code holds a lanthanide's 4f shell in the core, it uses pslibrary's PAW files with an added f projector. That projector was set by agreement with VASP, so a repeat in VASP isn't wholly independent. "}, "run_times": ["melt and quench of 2 cells with the learned potential PET-MAD, 64 runs (164 atoms): 2,189 to 5,315 s each on 4 vCPUs (AMD EPYC, Intel Xeon).", "r²SCAN relaxation in our DFT code, 127 runs (164 atoms): 112 to 1,288 s each on 16 vCPUs (AMD EPYC, Intel Xeon).", "HSE06 single point in our DFT code, 4 runs (164 atoms): 423 to 804 s each on 16 vCPUs (AMD EPYC, Intel Xeon).", "r²SCAN relaxation in our DFT code (164 atoms): 599 s on 16 vCPUs (AMD EPYC)."]}